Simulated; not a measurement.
{"film": "amorphous AlN", "guest": "Rh", "charge": "+1", "method": "Plane-wave PAW DFT in our DFT code, at Γ, in fixed periodic cells with one added atom of the guest. Many starts were proposed by a learned potential, and r²SCAN found every structure here, with a cutoff of 330 eV, coarse grids and a held total spin. Energies are single points at those structures, with a free spin and the program's search for lower electronic states, in r²SCAN, r²SCAN+rVV10 and PBEsol at 570 eV, and in HSE06 and DD-PBE0 at 510 eV. (The cutoffs are smooth, and the program's warnings quote their upper ends, 10% higher.) Another method may prefer another site, spin or path than r²SCAN's. DD-PBE0 is PBE0 with 1/ε∞ of exact exchange, here 0.23. A full shell with a wide gap was tested for a magnetic state only in r²SCAN. There is no spin–orbit coupling, and no thermal or zero-point term. A cell's highest filled and lowest empty Kohn–Sham levels are given where they lie at the guest, shifted for its images, which can put them outside the gap.", "cells": "The film is modelled by 6 periodic cells, with no surface, which were chosen from 12 for a low energy and a wide gap. First the learned potential PET-MAD-S 1.6 quenched them from the melt at a median rate of about 100 K/ps, with springs to keep hot anions from pairing. r²SCAN, in an earlier build of our DFT code, then aged each by keeping whichever of over 100 local disturbances lowered it, and r²SCAN+rVV10 relaxed it to zero stress. This record uses 3 of them.", "check_against_measurements": "This film and charge haven't been checked. In the method's main check, which it missed, singly charged ions' barriers in SiO₂ and As₂Se₃ were about a quarter too low. Six looser comparisons were from 56% too low to 31% too high, and four disputed or doubtful measurements were missed by factors of 2 to 9.", "known_errors": "Cells' barriers scatter by a median 21% of their mean. A missed chain leaves a barrier too high, and a missed site too low. Searched twice as hard from another seed, 11 barriers under 2.8 eV moved by a mean of 7% (37% at worst). Higher ones are usually too high: 11 moved by a mean of 12% (39% at worst), mostly downwards. The RPA, at r²SCAN's structures, differed from 113 full shells' barriers by a mean of 4%, and VASP's r²SCAN from 14 barriers by 1%. In cells four times as large, 9 barriers at charge +1 moved by a mean of 1.4%, and 3 other saddles weren't found again. Real films have rarer and deeper traps, and other defects, than a few small cells do.", "film_alone": {"atoms_in_a_cell": {"Al": 54, "N": 54}, "density_g_per_cm3": 3.11, "r²SCAN_permittivity_at_Γ_as_a_median_of_three_cells": {"static": 9.71, "optical": 4.26}, "gap_at_Γ_eV": {"r²SCAN": 2.81, "r²SCAN+rVV10": 2.77, "PBEsol": 2.27, "HSE06": 3.54, "DD-PBE0": 4.12}}, "definitions": "A cell's barrier is the highest top on the lowest chain of hops found that takes the guest from its lowest site to a site at least 10 Å away, and counts from the lowest site. The search, in r²SCAN, pulled the guest from the low sites in many directions, ran elastic bands between some of them, converged the saddles that mattered, and relaxed to both sides of each. The other methods were run only at the first site and r²SCAN's one or two highest tops, so they can miss their own highest. It's that atom's own barrier, with no field and no other defect. The charge is the whole cell's, and the barrier has no correction for its images. The film's strain energy is that of its atoms as they stand, with the guest taken away, over the untouched film. Its lasting change compares the last site with the first, each emptied and relaxed. Two of the film's atoms count as bonded up to 0.33 Å over their covalent radii's sum, unless both are Si, Ge, B or P and they share two or more N, O or C neighbours. A bond is listed as broken or made only if their distance also changes by over 0.5 Å, and a metal's contacts with metals, Si or Ge aren't listed.", "this_charge's_mean_energy_over_the_stablest_at_mid-gap_eV": {"r²SCAN": 0.69, "HSE06": 0.2}, "mean_barrier_eV": {"r²SCAN": 3.3, "r²SCAN+rVV10": 3.3, "PBEsol": 3.22, "HSE06": 3.22, "DD-PBE0": 3.22}, "methods_spread_percent_of_r²SCAN's": 2, "methods_agree_on_the_cells'_order": true, "rates": {"about": "log₁₀ of the rate a second of such a move, from each method's mean barrier, with an assumed prefactor of 10¹³ a second, no field, and the film and the charge unchanged. An error of 0.2 eV is 1.5 powers of ten at 400 °C.", "100 °C": {"r²SCAN": -31.6, "r²SCAN+rVV10": -31.6, "PBEsol": -30.5, "HSE06": -30.5, "DD-PBE0": -30.5, "r²SCAN's_slowest_and_fastest_cells": [-38.0, -27.1]}, "400 °C": {"r²SCAN": -11.7, "r²SCAN+rVV10": -11.7, "PBEsol": -11.1, "HSE06": -11.1, "DD-PBE0": -11.1, "r²SCAN's_slowest_and_fastest_cells": [-15.2, -9.2]}}, "by_cell": {"cell 1": {"search": "16 paths that a learned potential proposed, 621 pulls and 25 bands met 278 sites and 84 converged saddles, in 21,123 force calls, of which the last 4,865 gained little or nothing. It had gone on from a lower site that was found after it first ended.", "barrier_eV": {"r²SCAN": 3.17, "r²SCAN+rVV10": 3.2, "PBEsol": 3.17, "HSE06": 3.1, "DD-PBE0": 3.11}, "r²SCAN": {"lowest_site": {"film's_bonds_changed": {"broken": {"Al–N": 4}, "made": {"Al–N": 4}}, "neighbours_Å": "N 2.05, N 2.11, N 2.34, Al 2.40, N 2.46, Al 2.49, Al 2.50", "guest's_Bader_charge_e": -0.15, "cell's_moment_μB": 0, "highest_filled_level": {"over_the_film's_valence_edge_eV": -0.2, "share_on_the_guest": 0.4}, "lowest_empty_level": {"over_the_film's_valence_edge_eV": 1.77, "share_on_the_guest": 0.5}, "film's_strain_energy_eV": 1.56, "atoms_within_3.6_Å_of_the_guest_xyz": "N 0.94 1.82 -0.16; N -1.50 -1.49 -0.03; N -0.29 0.47 2.27; Al 1.79 0.87 1.33; N 1.34 -0.66 -1.95; Al -1.92 -0.39 1.54; Al 0.14 -2.49 0.16; Al 1.28 1.28 -1.94; Al 2.53 -1.14 -0.59; Al -2.27 -1.02 -1.65; N -2.56 0.85 -1.58; N 3.19 0.35 0.18; Al -0.11 3.32 0.02; N 2.12 -2.72 0.36; Al 0.58 -2.26 -2.66; N -0.13 1.72 -3.10; N -1.07 -1.47 -3.08; N -3.16 0.87 1.46"}, "highest_top": {"distance_from_the_lowest_site_Å": 7.0, "film's_bonds_changed_since_then": {"broken": {"Al–N": 3}, "made": {"Al–N": 1}}, "neighbours_Å": "N 2.05, N 2.18, N 2.24, Al 2.34, N 2.56, Al 2.69", "guest's_Bader_charge_e": -0.06, "cell's_moment_μB": 0, "highest_filled_level": {"over_the_film's_valence_edge_eV": 0.97, "share_on_the_guest": 0.56}, "lowest_empty_level": {"over_the_film's_valence_edge_eV": 2.08, "share_on_the_guest": 0.42}, "film's_strain_energy_eV": 3.88, "atoms_within_3.6_Å_of_the_guest_xyz": "N 1.49 0.20 -1.39; N 0.24 -2.16 -0.20; N -0.58 -0.14 2.16; Al -0.40 1.69 1.58; N -1.60 1.99 0.15; Al 1.87 -1.57 -0.82; Al -0.29 -2.13 1.55; Al -2.66 0.37 -0.09; Al 0.30 0.10 -2.79; Al -1.04 -2.23 -1.55; N -2.56 -1.53 -0.72; N 1.49 2.21 1.55; Al -1.27 2.59 -1.66; N -0.54 -1.52 -3.16; N -1.11 1.36 -3.12"}, "hops": [{"top_eV": 2.65, "neighbours_at_the_top_Å": "N 1.88, N 2.14, Al 2.30, N 2.60, Al 2.64", "next_site_eV": 0.36, "neighbours_there_Å": "N 2.07, N 2.09, N 2.14, N 2.30, Al 2.40, Al 2.43, Al 2.46, Al 2.52", "guest_moves_Å": 3.2, "film's_largest_move_Å": 1.3, "lesser_sites_passed": 5}, {"top_eV": 1.37, "neighbours_at_the_top_Å": "N 2.09, N 2.16, N 2.22, Al 2.37, Al 2.38, N 2.41, Al 2.46, Al 2.63", "next_site_eV": 0.76, "neighbours_there_Å": "N 2.04, N 2.21, N 2.27, N 2.31, Al 2.37, Al 2.40, Al 2.45, Al 2.56", "guest_moves_Å": 1.5, "film's_largest_move_Å": 0.4}, {"top_eV": 2.45, "neighbours_at_the_top_Å": "N 2.05, N 2.06, Al 2.30, Al 2.46, N 2.51, Al 2.61, Al 2.69", "next_site_eV": 0.92, "neighbours_there_Å": "N 2.12, N 2.13, N 2.23, Al 2.34, Al 2.36, Al 2.39, N 2.41, Al 2.56", "guest_moves_Å": 2.5, "film's_largest_move_Å": 1.1, "lesser_sites_passed": 2}, {"top_eV": 3.17, "neighbours_at_the_top_Å": "N 2.05, N 2.18, N 2.24, Al 2.34, N 2.56, Al 2.69", "next_site_eV": 2.17, "neighbours_there_Å": "N 2.05, N 2.17, N 2.28, N 2.30, Al 2.32, Al 2.44, Al 2.58, Al 2.97", "guest_moves_Å": 3.3, "film's_largest_move_Å": 1.4, "lesser_sites_passed": 1}, {"top_eV": 2.72, "neighbours_at_the_top_Å": "N 2.05, N 2.12, N 2.38, Al 2.43, Al 2.44, Al 2.53, Al 2.88", "next_site_eV": 1.73, "neighbours_there_Å": "N 2.13, N 2.17, Al 2.29, Al 2.46, N 2.49, N 2.49, Al 2.57, N 2.58, Al 2.88", "guest_moves_Å": 1.5, "film's_largest_move_Å": 1.3}, {"top_eV": 2.18, "neighbours_at_the_top_Å": "N 2.04, N 2.19, Al 2.31, N 2.46, Al 2.53, Al 2.54, N 2.60", "next_site_eV": 1.41, "neighbours_there_Å": "N 2.07, N 2.13, N 2.16, Al 2.33, Al 2.38, Al 2.74", "guest_moves_Å": 1.4, "film's_largest_move_Å": 0.6}], "film's_bonds_changed_at_the_end": {"broken": {"Al–N": 3}}, "lasting_change_in_the_film_eV": 0.0}}, "cell 2": {"search": "9 paths that a learned potential proposed, 314 pulls and 16 bands met 158 sites and 36 converged saddles, in 11,131 force calls, of which the last 4,869 gained little or nothing.", "barrier_eV": {"r²SCAN": 2.97, "r²SCAN+rVV10": 2.97, "PBEsol": 2.93, "HSE06": 2.86, "DD-PBE0": 2.85}, "r²SCAN": {"lowest_site": {"film's_bonds_changed": {"broken": {"Al–N": 8}, "made": {"Al–N": 7}}, "neighbours_Å": "N 2.04, N 2.06, Al 2.35, N 2.55", "guest's_Bader_charge_e": -0.03, "cell's_moment_μB": 0, "highest_filled_level": {"over_the_film's_valence_edge_eV": -0.14, "share_on_the_guest": 0.61}, "lowest_empty_level": {"over_the_film's_valence_edge_eV": 1.72, "share_on_the_guest": 0.52}, "film's_strain_energy_eV": 1.81, "atoms_within_3.6_Å_of_the_guest_xyz": "N 0.77 -1.31 1.35; N 1.25 -0.55 -1.55; Al -1.40 -1.85 -0.37; N -0.90 1.46 -1.89; Al -0.28 -0.28 -2.55; N 2.56 0.80 0.76; Al 2.42 0.86 -1.12; Al 2.66 -1.00 1.19; N -2.69 -1.31 0.84; N -1.62 -1.55 -2.22; Al 1.52 1.91 2.04; Al 0.52 -0.67 3.11; Al 0.07 3.01 -1.37; Al 2.01 -2.28 -1.41; N 1.88 2.70 -1.30"}, "highest_top": {"distance_from_the_lowest_site_Å": 4.0, "film's_bonds_changed_since_then": {"broken": {"Al–N": 3}, "made": {"Al–N": 3}}, "neighbours_Å": "N 2.08, N 2.13, N 2.14, N 2.16, Al 2.39, Al 2.47, Al 2.50", "guest's_Bader_charge_e": -0.11, "cell's_moment_μB": 0, "highest_filled_level": {"over_the_film's_valence_edge_eV": -0.03, "share_on_the_guest": 0.49}, "lowest_empty_level": {"over_the_film's_valence_edge_eV": 1.65, "share_on_the_guest": 0.48}, "film's_strain_energy_eV": 2.68, "atoms_within_3.6_Å_of_the_guest_xyz": "N -0.75 -1.87 0.52; N -1.58 0.17 -1.42; N -0.22 2.03 0.66; N 1.93 -0.46 0.86; Al 1.33 1.19 1.60; Al -0.68 2.08 -1.15; Al -2.42 -0.63 0.12; Al -0.45 -0.96 -2.38; Al 1.08 -2.22 0.99; Al 2.48 -0.37 -1.12; N 1.36 -1.30 -2.35; Al -2.07 2.25 1.03; N -3.02 0.71 1.21; N 0.76 1.11 3.34"}, "hops": [{"top_eV": 2.92, "neighbours_at_the_top_Å": "N 2.18, Al 2.25, N 2.27, N 2.35, Al 2.36, Al 2.65", "next_site_eV": 1.58, "neighbours_there_Å": "N 2.13, N 2.13, N 2.15, N 2.33, Al 2.37, Al 2.42, Al 2.57", "guest_moves_Å": 3.5, "film's_largest_move_Å": 1.0}, {"top_eV": 2.97, "neighbours_at_the_top_Å": "N 2.08, N 2.13, N 2.14, N 2.16, Al 2.39, Al 2.47, Al 2.50", "next_site_eV": 1.47, "neighbours_there_Å": "N 2.14, N 2.17, N 2.23, N 2.25, Al 2.40, Al 2.45, Al 2.64", "guest_moves_Å": 0.8, "film's_largest_move_Å": 2.1, "lesser_sites_passed": 2}, {"top_eV": 2.94, "neighbours_at_the_top_Å": "N 2.09, N 2.28, N 2.38, Al 2.43, Al 2.53, Al 2.60, N 2.71, Al 2.77", "next_site_eV": 1.68, "neighbours_there_Å": "N 2.14, N 2.20, N 2.20, N 2.24, Al 2.35, Al 2.50, Al 2.55, Al 2.56, Al 2.67, Al 2.68", "guest_moves_Å": 3.1, "film's_largest_move_Å": 0.3, "lesser_sites_passed": 4}, {"top_eV": 2.9, "neighbours_at_the_top_Å": "N 2.01, N 2.13, N 2.28, Al 2.46, Al 2.47, Al 2.56", "next_site_eV": 0.7, "neighbours_there_Å": "N 1.99, N 2.15, N 2.18, Al 2.32", "guest_moves_Å": 2.3, "film's_largest_move_Å": 1.5, "lesser_sites_passed": 2}, {"top_eV": 2.72, "neighbours_at_the_top_Å": "N 2.21, N 2.22, N 2.22, Al 2.23, N 2.47, Al 2.51", "next_site_eV": 1.29, "neighbours_there_Å": "N 2.10, N 2.14, Al 2.31, N 2.41, N 2.58, N 2.63, Al 2.89", "guest_moves_Å": 2.5, "film's_largest_move_Å": 1.3, "lesser_sites_passed": 1}, {"top_eV": 2.89, "top_is": "the highest point of a pull or a band, as no saddle converged", "neighbours_at_the_top_Å": "N 1.96, N 1.99, Al 2.36, Al 2.42, N 2.57, Al 2.85", "next_site_eV": 1.61, "neighbours_there_Å": "N 2.15, N 2.15, N 2.16, Al 2.28, N 2.41, Al 2.52, Al 2.52, Al 2.55, N 2.65", "guest_moves_Å": 2.0, "film's_largest_move_Å": 0.9}], "film's_bonds_changed_at_the_end": {"broken": {"Al–N": 8}, "made": {"Al–N": 9}}, "lasting_change_in_the_film_eV": 1.16}}, "cell 3": {"search": "7 paths that a learned potential proposed, 561 pulls and 25 bands met 184 sites and 62 converged saddles, in 17,128 force calls, of which the last 5,105 gained little or nothing.", "barrier_eV": {"r²SCAN": 3.77, "r²SCAN+rVV10": 3.73, "PBEsol": 3.55, "HSE06": 3.71, "DD-PBE0": 3.69}, "r²SCAN": {"lowest_site": {"film's_bonds_changed": {"broken": {"Al–N": 3}, "made": {"Al–N": 2}}, "neighbours_Å": "N 2.03, N 2.08, N 2.12, Al 2.34, Al 2.48, Al 3.09", "guest's_Bader_charge_e": -0.22, "cell's_moment_μB": 0, "lowest_empty_level": {"over_the_film's_valence_edge_eV": 1.26, "share_on_the_guest": 0.43}, "film's_strain_energy_eV": 2.86, "atoms_within_3.6_Å_of_the_guest_xyz": "N -0.80 1.79 0.52; N 0.13 1.04 -1.80; N 1.41 -1.50 -0.50; Al -1.48 -1.46 -1.07; Al 1.29 -0.43 -2.08; Al 0.23 2.66 -0.87; Al 0.34 -2.88 0.10; Al -2.04 -1.50 1.78; Al 0.17 2.42 1.93; N -0.44 -2.58 1.76; Al -2.53 1.54 1.21; Al -1.54 1.06 -2.59; Al 2.91 -1.25 0.65; N -2.91 -1.66 0.15; N -2.39 -0.53 -2.31; N 1.91 1.89 2.27; N -2.47 0.15 2.58"}, "highest_top": {"distance_from_the_lowest_site_Å": 6.0, "film's_bonds_changed_since_then": {"broken": {"Al–N": 5}, "made": {"Al–N": 5}}, "neighbours_Å": "N 2.14, N 2.19, N 2.23, Al 2.31, N 2.31, Al 2.38, Al 2.42, Al 2.42", "guest's_Bader_charge_e": -0.21, "cell's_moment_μB": 0, "lowest_empty_level": {"over_the_film's_valence_edge_eV": 1.6, "share_on_the_guest": 0.5}, "film's_strain_energy_eV": 3.57, "atoms_within_3.6_Å_of_the_guest_xyz": "N 1.78 0.00 1.19; N 0.72 -1.80 -1.02; N -1.69 0.96 -1.09; Al -0.03 1.18 -1.98; N -0.75 1.11 1.89; Al 1.33 -1.77 0.88; Al 0.98 1.72 1.39; Al -2.23 0.58 0.72; Al -1.05 -2.31 -1.50; N -0.05 -2.04 2.19; N 1.51 2.58 -0.16; Al 1.94 -0.80 -2.21; Al -0.33 -0.31 3.14; N 1.50 0.86 -2.89; N -2.96 -1.05 1.36; Al -1.76 -2.53 1.56; Al 3.54 0.21 0.51"}, "hops": [{"top_eV": 3.5, "neighbours_at_the_top_Å": "N 2.08, N 2.17, N 2.29, N 2.31, Al 2.31, Al 2.32, Al 2.42, Al 2.53, N 2.53", "next_site_eV": 1.59, "neighbours_there_Å": "N 2.03, N 2.16, N 2.35, N 2.37, Al 2.41, Al 2.47, Al 2.58", "guest_moves_Å": 3.9, "film's_largest_move_Å": 1.4, "lesser_sites_passed": 8}, {"top_eV": 3.42, "neighbours_at_the_top_Å": "N 2.10, N 2.17, N 2.23, Al 2.26, Al 2.30, N 2.33, Al 2.51, Al 3.14", "next_site_eV": 2.4, "neighbours_there_Å": "N 2.15, N 2.19, Al 2.27, N 2.28, N 2.31, Al 2.39, Al 2.46, Al 2.56", "guest_moves_Å": 1.8, "film's_largest_move_Å": 1.1}, {"top_eV": 3.77, "neighbours_at_the_top_Å": "N 2.18, N 2.19, N 2.27, Al 2.32, Al 2.34, N 2.53, Al 2.55, Al 2.57, Al 2.61, N 2.68", "next_site_eV": 3.0, "neighbours_there_Å": "N 2.17, N 2.18, Al 2.24, N 2.25, N 2.26, Al 2.31, Al 2.40, Al 2.44, N 2.71", "guest_moves_Å": 1.7, "film's_largest_move_Å": 0.6}, {"top_eV": 3.77, "neighbours_at_the_top_Å": "N 2.14, N 2.19, N 2.23, Al 2.31, N 2.31, Al 2.38, Al 2.42, Al 2.42", "next_site_eV": 1.6, "neighbours_there_Å": "N 2.04, N 2.11, N 2.13, N 2.25, Al 2.36, Al 2.48, Al 2.58", "guest_moves_Å": 2.5, "film's_largest_move_Å": 1.6, "lesser_sites_passed": 4}, {"top_eV": 2.84, "neighbours_at_the_top_Å": "N 1.99, N 2.18, Al 2.40, Al 2.41, N 2.46, Al 2.55, N 2.69", "next_site_eV": 1.84, "neighbours_there_Å": "N 2.06, N 2.19, N 2.28, Al 2.30, Al 2.42, N 2.49, Al 2.51, Al 2.85", "guest_moves_Å": 1.7, "film's_largest_move_Å": 1.5, "lesser_sites_passed": 3}, {"top_eV": 2.24, "neighbours_at_the_top_Å": "N 2.08, N 2.11, N 2.35, Al 2.38, Al 2.55, Al 2.75", "next_site_eV": 1.94, "neighbours_there_Å": "N 2.08, N 2.24, Al 2.44, N 2.46, N 2.51, Al 2.54, Al 2.69, Al 2.81", "guest_moves_Å": 1.3, "film's_largest_move_Å": 0.3}], "film's_bonds_changed_at_the_end": {"broken": {"Al–N": 3}, "made": {"Al–N": 4}}, "lasting_change_in_the_film_eV": -0.13}}}, "doubts": ["Some of these results are doubtful; see the notes after them."], "notes_on_the_results": {"doubts": ["In cell 2 the guest leaves the film damaged, so a lower way probably exists, which may be a collective one.", "In the single step over the highest top in cell 3, one of the film's atoms moves 1.4 Å, and the guest only 0.4 Å. That may be what frees the guest, or a lower chain may avoid it."]}, "run_times": ["further relaxations at one charge, in r²SCAN at the searches' cutoff, in our DFT code, 2 runs (109 atoms): 54 to 84 s each on one H100.", "a stretch of the search for hops, in r²SCAN at the searches' cutoff, in our DFT code, 9 runs (109 atoms): 343 to 653 s each on one H100.", "searches for saddles and their ends with a learned potential, and not DFT, 8 runs (109 atoms): 367 to 544 s each on one shared H100.", "saddles from proposed paths, in r²SCAN at the searches' cutoff, in our DFT code, 4 runs (109 atoms): 98 to 138 s each on one H100.", "relaxations of the film with the guest taken out, in r²SCAN at the searches' cutoff, in our DFT code, 4 runs (108 atoms): 98 to 191 s each on 4 vCPUs (AMD EPYC 9755).", "single points in r²SCAN, with the search for lower states, in our DFT code, 13 runs (108 to 109 atoms): 66 to 1,306 s each on 8 vCPUs (AMD EPYC 9755, Intel Xeon, Intel Xeon 6975P-C).", "bands that could complete a lower chain, in r²SCAN at the searches' cutoff, in our DFT code, 3 runs (109 atoms): 49 to 92 s each on one H100.", "single points in r²SCAN, then r²SCAN+rVV10, then PBEsol, with the search for lower states, in our DFT code, 8 runs (109 atoms): 172 to 418 s each on 8 vCPUs (AMD EPYC 9755, Intel Xeon).", "single points in HSE06, then DD-PBE0, with the search for lower states, in our DFT code, 8 runs (109 atoms): 27 to 43 s each on one H100.", "further relaxations at one charge, in r²SCAN at the searches' cutoff, in our DFT code (109 atoms): 468 s on 16 vCPUs (Intel Xeon 6975P-C)."]}